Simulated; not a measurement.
{"formula": "Li3MgNi3O8", "space_group": "P1", "property": "band gap", "method": {"name": "HSE06, without phonons or spin–orbit coupling", "program": "dft", "known_error": "In our tests on 44 magnetic insulators of 3d metals, HSE06 missed the measured gap, mostly an edge of absorption, by 0.7 eV on average, and was usually too wide."}, "notes": ["The least direct gap is taken within one spin.", "HSE06's band edges were sought on its k-mesh, at points where the ground state's bands lie at or near their edges, and where its own levels pointed to a narrower gap. So a place that symmetry doesn't fix is usually taken from those bands, and is only rough.", "Coordinates of k are in the reciprocal axes of the conventional cell.", "The remaining notes are on the crystal's structure and ground state.", "r²SCAN+U can choose the wrong magnetic order, or give one to a crystal that really has none."], "caution": "The crystal's structure or ground state is in some doubt; see the notes after the results.", "structure": {"cell": {"a": 4.849, "b": 5.031, "c": 5.726, "alpha": 91.28, "beta": 90.82, "gamma": 107.38}, "sites": [["Li", "1a", 0, 0, 0], ["Li", "1a", 0.0139, 0.005, 0.4631], ["Li", "1a", 0.5249, 0.0128, 0.6885], ["Mg", "1a", 0.0167, 0.5107, 0.7216], ["Ni", "1a", 0.014, 0.5024, 0.2241], ["Ni", "1a", 0.5164, 0.5081, 0.4672], ["Ni", "1a", 0.5163, 0.5037, 0.9725], ["O", "1a", 0.2504, 0.7102, 0.9947], ["O", "1a", 0.2559, 0.7157, 0.4632], ["O", "1a", 0.2595, 0.2858, 0.236], ["O", "1a", 0.3099, 0.2907, 0.7068], ["O", "1a", 0.7436, 0.7459, 0.6999], ["O", "1a", 0.7513, 0.7097, 0.227], ["O", "1a", 0.7735, 0.297, 0.4551], ["O", "1a", 0.7803, 0.2948, 0.978]], "relaxed_in": "r²SCAN+U (U = 2.4 eV on Ni)", "starting_structure": "a calculated one from the Materials Project"}, "values": {"band_gap_eV": 2.09, "gap_type": "indirect", "valence_top_at": "near k = (0.23, −0.22, 0)", "conduction_bottom_at": "near k = (0.28, 0.29, −0.45)", "least_direct_gap_eV": 2.15, "least_direct_gap_at": "zone-boundary point k = (0.5, −0.5, 0)", "sizes_of_the_largest_moments_within_atomic_spheres_μB": {"Ni": 0.89}}, "ground_state": {"method": "r²SCAN+U", "program": "dft", "energy_above_hull_meV_per_atom": 73, "band_gap_eV": 0.73, "magnetic_order": "ferromagnetic", "kind_of_order_is_decided_in_this_method": false}, "notes_on_the_results": {"notes": ["Both edges belong to the majority spin.", "The remaining notes are on the crystal's structure and ground state.", "The magnetic order is undecided, since the lowest states are too close to rank with confidence.", "The gap depends on the order: in r²SCAN+U and on the same k-points, another state, with opposed spins and no net moment, has a gap that is 0.06 eV wider."]}, "run_times": {"this_property": ["HSE06 single point with band energies (15 atoms, 48 k-points, bands at 7 k-points, spin-polarised): 89 s on 16 vCPUs (Intel Xeon)."]}}